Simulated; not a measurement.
{"formula": "Cs3Y3HfS8", "space_group": "R-3m", "property": "effective masses", "method": {"name": "r²SCAN+rVV10 without spin–orbit coupling or phonons, as the bare bands' conductivity masses, averaged over each edge's carriers at 300 K", "program": "The DFT code and BoltzTraP2 26.3.1", "known_error": "In our tests against HSE06 with spin–orbit coupling, r²SCAN's mean masses were 8% off for the electrons of 12 semiconductors and 13% off for the holes of nine, which were mostly too light."}, "notes": ["A carrier's mass is the harmonic mean over directions.", "The distance to the next band is the least at one k-point, among the states within 0.1 eV of the edge.", "Spin–orbit coupling splits a degenerate valence top, and can make the holes' density-of-states mass lighter.", "The remaining notes are on the crystal's structure and ground state.", "The gap in r²SCAN+rVV10 is typically 20 to 30% too narrow, by our tests."], "values": {"electron_mass_mₑ": 0.57, "electron_masses_by_direction_mₑ": {"in the ab plane": 0.49, "along c": 0.84}, "electron_density_of_states_mass_mₑ": 0.56, "effective_density_of_conduction_states_at_300_K_per_cm3": 1.1e+19, "conduction_bottom_at": "Γ", "distance_to_the_next_conduction_band_eV": 0.33, "hole_mass_mₑ": 0.92, "hole_masses_by_direction_mₑ": {"in the ab plane": 0.63, "along c": 14}, "hole_density_of_states_mass_mₑ": 2.2, "effective_density_of_valence_states_at_300_K_per_cm3": 8e+19, "valence_top_at": "Γ", "distance_to_the_next_valence_band_eV": 0.0}, "structure": {"cell": {"a": 7.907, "c": 24.449}, "sites": [["Cs", "9d", 0.5, 0, 0.5], ["Y", "9e", 0.5, 0, 0], ["Hf", "3a", 0, 0, 0], ["S", "6c", 0, 0, 0.2727], ["S", "18h", 0.1571, 0.8429, 0.0586]], "relaxed_in": "r²SCAN+rVV10", "starting_structure": "a calculated one from the Alexandria database"}, "ground_state": {"method": "r²SCAN+rVV10", "program": "dft", "energy_above_hull_meV_per_atom": 5, "magnetic_order": "none"}, "notes_on_the_results": {"notes": ["Two bands meet at the valence top, to within 5 meV."]}, "run_times": {"this_property": ["r²SCAN+rVV10 single point with band energies, 5 runs (15 atoms, 25 k-points): from 10 s (bands at 99 k-points) to 38 s (bands at 320 k-points) on 16 vCPUs, summing to 1.8 min.", "BoltzTraP2, band interpolation and Boltzmann transport (15 atoms, 6 bands, 185 irreducible k-points): 4 s on 4 vCPUs (Intel Xeon).", "Together these used 29 vCPU-minutes."]}}